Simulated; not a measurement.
{"formula": "NbC", "space_group": "Fm-3m", "property": "sound speeds, the Debye temperature, and rough estimates of the thermal conductivity", "method": {"name": "Christoffel's equation for sound, starting from the crystal as relaxed in revPBE+D3", "program": "dft", "run_in": "revPBE+D3", "by_quantity": ["Debye temperature, longitudinal speed of sound, transverse speed of sound: revPBE+D3, from the elastic constants"], "in_general": "The elastic constants, from strained cells in the ground state's own method, give the speeds and the Debye temperature. Cahill's model gives the conductivity of a glass, and Slack's formula a rough one for the crystal, with no scattering calculated and the anharmonicity guessed from Poisson's ratio. In our test on 51 measured crystals, with r²SCAN's elastic constants, Slack's was typically off by a factor of 2.6, either way. The ground state's own program gives the stresses. Our own scripts fit the elastic constants to them, and apply the published formulas."}, "values": {"longitudinal_sound_speed_of_a_polycrystal_in_km/s": 8.82, "shear_sound_speed_of_a_polycrystal_in_km/s": 5.3, "Debye_mean_of_the_sound_speeds_in_km/s": 5.81, "highest_sound_speed_in_any_direction_in_km/s": 9.67, "lowest_sound_speed_in_any_direction_in_km/s": 4.7, "acoustic_impedance_of_a_polycrystal_in_MRayl": 70.7, "Debye_temperature_from_the_elastic_constants_in_K": 781, "least_lattice_thermal_conductivity_at_300_K_by_Cahill's_model_in_W/(m_K)": 1.54, "lattice_thermal_conductivity_at_300_K_by_Slack's_formula_in_W/(m_K)": null}, "structure": {"cell": {"a": 4.43}, "sites": [["Nb", "4a", 0, 0, 0], ["C", "4b", 0.5, 0.5, 0.5]], "relaxed_in": "revPBE+D3", "starting_structure": "a measured one from the Crystallography Open Database"}, "notes_on_the_results": {"notes": ["Sound, from the elastic constants by the DFT code's revPBE+D3: in a polycrystal 8.82 km/s lengthwise and 5.30 in shear, from a bulk modulus of 324 GPa, a shear modulus of 225 GPa and a density of 8.02 g/cm³. Its acoustic impedance is 70.7 MRayl.", "The three waves' speeds in km/s are 9.67, 4.70 and 4.70 along a. Over all directions they range from 4.70 to 9.67.", "Debye temperature: 781 K, from a mean speed of 5.81 km/s, which is over the single crystal's directions and weights the slowest waves most.", "Cahill's model gives 1.54 W/(m K) at 300 K for the conductivity that its lattice would have as a glass, which is roughly the least that it could have.", "In revPBE+D3 it is a metal, whose electrons carry and scatter heat, so Slack's estimate is left out."]}, "run_times": {"this_calculation": ["revPBE+D3 relaxation in a fixed cell for the elastic constants, 2 runs (2 atoms, 26×26×26 k-mesh, 1 step): 4 to 8 s each on 16 vCPUs (Intel Xeon)."]}}